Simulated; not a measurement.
{"formula": "ZnVF6", "space_group": "P-1", "property": "a calculation that gave no result", "of": {"calculation": "magnetocrystalline anisotropy", "settings": {"functional": "r2SCAN", "self-consistent": false}}, "method": {"name": "magnetocrystalline anisotropy, for the crystal as relaxed in r²SCAN+U (U = 1 eV on V)", "program": "dft"}, "notes": ["The remaining notes are on the crystal's structure and ground state.", "In our tests on five chlorides and bromides, the gap in r²SCAN with a U was up to 1.5 eV too narrow. We have tested no fluoride, whose gap may be several eV too narrow.", "r²SCAN+U can choose the wrong magnetic order, or give one to a crystal that really has none.", "A U can give moments to a compound with one d electron that really has none, as it does the metal SrVO₃, and VO₂, whose ions really pair.", "With a U, an order of the d orbitals can distort a crystal far more than it really does."], "caution": "The crystal's structure or ground state is in some doubt; see the notes after the results.", "structure": {"cell": {"a": 5.01, "b": 5.016, "c": 5.332, "alpha": 62.79, "beta": 62.13, "gamma": 60.52}, "sites": [["Zn", "1a", 0, 0, 0], ["V", "1h", 0.5, 0.5, 0.5], ["F", "2i", 0.1365, 0.7385, 0.7426], ["F", "2i", 0.268, 0.6219, 0.2577], ["F", "2i", 0.3834, 0.1448, 0.7347]], "relaxed_in": "r²SCAN+U (U = 1 eV on V)", "starting_structure": "a calculated one from the Materials Project"}, "ground_state": {"method": "r²SCAN+U", "program": "dft", "energy_above_hull_meV_per_atom": 0, "magnetic_order": "ferromagnetic", "kind_of_order_is_decided_in_this_method": false}, "notes_on_the_results": {"notes": ["The anisotropy is not settled, since second variation couldn't be solved, and self-consistent runs alone aren't made for an order of so low a symmetry. The finest k-mesh has 180 points, with a smearing of 0.05 eV.", "The remaining notes are on the crystal's structure and ground state.", "The crystal's relaxation began in space group R-3 with 8 atoms in the primitive cell, and didn't keep that symmetry.", "The magnetic order is undecided, since the lowest states are too close to rank with confidence.", "The gap depends on the order: in r²SCAN+U and on the same k-points, another state, with opposed spins and no net moment, has a gap that is 0.06 eV wider."]}, "run_times": {"this_calculation": ["r²SCAN single point with force-theorem magnetic anisotropy, stopped by an error (8 atoms, 5×5×5 k-mesh, spin-polarised): 17 s on 16 vCPUs (AMD EPYC).", "r²SCAN single point, 2 runs (8 atoms, spin-polarised): 37 s (5×5×5 k-mesh) and 53 s (180 k-points) on 4 vCPUs (AMD EPYC).", "pymatgen, Ewald sums of magnetic dipoles: 1 s on 4 vCPUs (Intel Xeon).", "Together these used 11 vCPU-minutes."]}}